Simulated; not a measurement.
{"series": "Knocking atoms off bare Cu(111), then modified (added H: 3 in the cell, or 4.6 per nm²), along the normal", "what_changes": "the kicked atoms", "about": "These values are gathered from the members' own records, and the series may have further members that aren't given here. A pair of members is compared in the methods that have both. The methods disagree on it if two put it in opposite orders, each by more than any stated margin, and it's otherwise too close to tell if one is within that margin. Signs are counted likewise. A percentage is null where the mean size is within the margin. Agreement between methods doesn't show that they're right.", "quantities": [{"quantity": "the least kick that takes it off, in eV", "methods_and_checks": ["Molecular dynamics in r²SCAN in VASP, on few k-points, with each threshold found to within 3%. Where surfaces are compared, each has one site, chosen for its few bonds to the host, and beside a foreign atom if any is. It needn't be the easiest site. A group's atoms all get the same velocity, and the threshold for a recoil of just one of them could be quite different. A sample was searched again in other functionals. Three thresholds in r²SCAN were checked against electron-beam damage. A threshold's largest part is the energy to free an atom, which was checked by 24 elements' cohesive energies, without zero-point or spin–orbit terms. In r²SCAN those are a mean of 0.36 eV (6%) off, and the differences between elements 0.51 eV (25%), of which 94% have the right sign. The three thresholds meet the marks that were set beforehand, but those differences miss theirs, of 20%, so a comparison between elemental solids is rough."], "members": [{"member": "Cu from atom 52, with 11 bonds to Cu and H", "r²SCAN": 5.33}, {"member": "CuH from atom 52, with 12 bonds to Cu and H", "note": "CuH leaves.", "r²SCAN": 5.1}, {"member": "H from atom 61, with 3 bonds to Cu", "r²SCAN": 2.72}]}, {"quantity": "the frozen removal energy, in eV", "methods_and_checks": ["In VASP, on few k-points. The energy to take the kicked atoms far away with every atom frozen, theirs and the slab's, as single points on the r²SCAN structure. The slab and the free atoms are each neutral, and each the lowest that a few starting spins led to. The other methods start from r²SCAN's electronic states, and only rVV10 has long-range dispersion. Nothing relaxes, so it's more than a desorption energy. It can't be measured."], "members": [{"member": "Cu from atom 52, with 11 bonds to Cu and H", "r²SCAN": 4.97, "r²SCAN+rVV10": 5.23, "PBEsol": 5.26, "RPBE": 3.78}, {"member": "CuH from atom 52, with 12 bonds to Cu and H", "r²SCAN": 5.01, "r²SCAN+rVV10": 5.31, "PBEsol": 5.21, "RPBE": 3.59}, {"member": "H from atom 61, with 3 bonds to Cu", "r²SCAN": 2.7, "r²SCAN+rVV10": 2.74, "PBEsol": 2.78, "RPBE": 2.37}], "agreement": {"margin": 0.1, "all methods": {"on_each_member's_sign": {"agree": 3, "disagree": 0}, "on_each_pair's_order": {"agree": 2, "disagree": 0, "too_close_to_tell": 1}}, "r²SCAN+rVV10 against r²SCAN": {"on_each_member's_sign": {"agree": 3, "disagree": 0}, "on_each_pair's_order": {"agree": 2, "disagree": 0, "too_close_to_tell": 1}, "mean_difference": 0.2, "mean_absolute_difference_as_percent_of_the_mean_size": 4.7, "mean_absolute_difference_in_changes_between_members_as_percent_of_their_mean_size": 11.3}, "PBEsol against r²SCAN": {"on_each_member's_sign": {"agree": 3, "disagree": 0}, "on_each_pair's_order": {"agree": 2, "disagree": 0, "too_close_to_tell": 1}, "mean_difference": 0.19, "mean_absolute_difference_as_percent_of_the_mean_size": 4.5, "mean_absolute_difference_in_changes_between_members_as_percent_of_their_mean_size": 9.1}, "RPBE against r²SCAN": {"on_each_member's_sign": {"agree": 3, "disagree": 0}, "on_each_pair's_order": {"agree": 2, "disagree": 0, "too_close_to_tell": 1}, "mean_difference": -0.98, "mean_absolute_difference_as_percent_of_the_mean_size": 23.2, "mean_absolute_difference_in_changes_between_members_as_percent_of_their_mean_size": 47.2}}}]}